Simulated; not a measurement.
{"formula": "NiCr5O9", "space_group": "P-3", "property": "refractive index and optical absorption", "method": {"name": "r²SCAN+U by independent particles, moved to HSE06's gap, without excitons, local fields, phonons or spin–orbit coupling", "program": "dft", "known_error": "We have no test on magnets, and in our tests on 54 other crystals with direct gaps over 1.2 eV, it missed the refractive index measured below the gap by 3% on average."}, "notes": ["HSE06 can hold up moments and open a false gap in a compound that is really a metal, as many with one d electron or a mixed valence are.", "The onsets share the error of HSE06's gap. In our tests on 44 magnetic insulators of 3d metals, HSE06 missed the measured gap, mostly an edge of absorption, by 0.7 eV on average, and was usually too wide.", "The remaining notes are on the crystal's structure and ground state.", "A non-collinear magnetic order, of which none was calculated, may be lower.", "In our tests on oxides, the gap in r²SCAN with a U missed measured ones by 0.5 eV on average, and was about as often too wide as too narrow.", "r²SCAN+U can choose the wrong magnetic order, or give one to a crystal that really has none."], "caution": "Some of these results are doubtful; see the notes after them.", "structure": {"cell": {"a": 4.961, "c": 13.616}, "sites": [["Ni", "2d", "1/3", "2/3", 0.0208], ["Cr", "2c", 0, 0, 0.1489], ["Cr", "2c", 0, 0, 0.3472], ["Cr", "2d", "1/3", "2/3", 0.3185], ["Cr", "2d", "1/3", "2/3", 0.5141], ["Cr", "2d", "1/3", "2/3", 0.822], ["O", "6g", 0.0007, 0.3039, 0.7502], ["O", "6g", 0.0305, 0.6835, 0.9123], ["O", "6g", 0.0274, 0.3612, 0.4164]], "relaxed_in": "r²SCAN+U (U = 2.4 eV on Ni and 1 eV on Cr)", "starting_structure": "a calculated one from the Open Quantum Materials Database"}, "values": {"refractive_index_at_long_wavelengths": 2.43, "electronic_permittivity": 5.91, "refractive_index_at_589_nm": 2.67, "refractive_index_at_589_nm_by_polarisation": {"across c": 2.71, "along c": 2.58}, "birefringence_at_long_wavelengths": 0.097, "birefringence_at_589_nm": 0.135, "abbe_number": null, "onset_of_direct_absorption_at_1_per_μm_eV": 1.8, "onset_above_band_gap_eV": 0.07, "onset_of_direct_absorption_at_10_per_μm_eV": 2.25, "direct_absorption_at_589_nm_per_μm": 4.4, "efficiency_of_an_ideal_solar_cell_0.5_μm_thick_by_direct_absorption_percent": 25.7}, "ground_state": {"method": "r²SCAN+U", "program": "dft", "energy_above_hull_meV_per_atom": 20, "magnetic_order": "antiferromagnetic"}, "notes_on_the_results": {"notes": ["Every transition is moved up by 1.50 eV, which makes the least direct gap 1.80 eV, as in HSE06. The band gap in HSE06 is 1.72 eV, and without phonons nothing is absorbed between the two.", "The transition across r²SCAN+U's least direct gap, at Γ, is weak: its Kane energy 2|p|²/m is 0.02 eV, as a mean over polarisations (0.03 across c and 0.00 along c). That is summed over the 2 transitions within about 0.03 eV of the lowest. No transition at that point up to 3.0 eV higher has a mean Kane energy of 1 eV.", "Some polarisation reaches 1 per μm at 1.80 eV, and at 2.20 eV all of them do, a spread of 0.41 eV. By axis, it is first reached at 1.80 eV across c and 2.20 eV along c.", "Up to 9 eV, the mean ε₂, smoothed by 0.1 eV, has peaks of 3.1 at 2.4 eV, 1.3 at 3.2 eV and 8.0 at 7.5 eV.", "Light of 589 nm lies above the direct gap, so the index there is the real part of a complex one, which we haven't tested and which can change fast with the wavelength. The mean index doesn't rise from 656 nm to 486, where it is 2.69 and 2.31, so it has no Abbe number.", "Sunlight (AM1.5G) offers 21.8 mA/cm² above the band gap of 1.72 eV, of which a film 500 nm thick on a mirror, with no reflection at its front, absorbs 19.7 by direct transitions. With only the radiative loss of a perfect absorber with that gap, a film's efficiency would be 25.7%. That is as uncertain as the absorption near the edge.", "The shift exceeds the gap that it corrects, so the strength of the absorption near the edge is uncertain. Where that absorption is strong, the index is uncertain too, even at long wavelengths. In a magnet one shift for all transitions is crude, and those within an ion's own shell, which colour many such crystals, are missing."]}, "run_times": {"this_property": ["HSE06 single point with band energies (30 atoms, 36 k-points, bands at 3 k-points, spin-polarised): 2.5 min on 16 vCPUs (AMD EPYC).", "r²SCAN+U single point with independent-particle optics (30 atoms, 144 k-points, 274 bands, k·p interpolation between the k-points, spin-polarised): 2.3 min on 16 vCPUs (AMD EPYC).", "r²SCAN+U single point with independent-particle optics (30 atoms, 144 k-points, 1 k-point for the optics, 94 empty bands, spin-polarised): 2.1 min on 16 vCPUs (AMD EPYC).", "Together these used 1.9 vCPU-hours."]}}